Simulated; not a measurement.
{"formula": "YbVO4", "space_group": "I4_1/amd", "property": "a calculation that gave no result", "of": "the optical frequencies, with the atoms that move in each", "method": {"name": "lattice dynamics at Γ, starting from the crystal as relaxed in optB88-vdW", "program": "VASP 6.6.1", "in_general": "The harmonic frequencies at the zone centre of the primitive cell are calculated in the ground state's own method and magnetic order, for a metal or an insulator. They leave out the longitudinal shift, anharmonicity and the rest of the zone, so they can't show that a crystal is stable. Against 15 or more crystals' measurements, r²SCAN's and HSE06's highest frequency was typically 2 or 3% off, more if soft. Our DFT code gives the force constants, or VASP the forces on displaced atoms, from which our own scripts take them. The scripts impose the crystal's symmetry and the acoustic sum rule, and find the modes."}, "notes": ["Its times may leave out other runs that it had begun."], "structure": {"origin_choice": 2, "cell": {"a": 7.094, "c": 6.281}, "sites": [["Yb", "4a", 0, 0.75, 0.125], ["V", "4b", 0, 0.25, 0.375], ["O", "16h", 0, 0.0631, 0.2011]], "relaxed_in": "optB88-vdW", "starting_structure": "a calculated one from the Materials Project"}, "notes_on_the_results": {"notes": ["The electrons did not reach self-consistency in VASP."]}, "run_times": {"this_calculation": ["VASP, optB88-vdW forces in one displaced cell for Γ phonons, 3 runs (12 atoms, 576 k-points, spin-polarised): 1.7 to 3.4 h each on 16 vCPUs, summing to 8.5 h.", "VASP, optB88-vdW forces in one displaced cell for Γ phonons, with its SCF unconverged (12 atoms, 576 k-points, spin-polarised): 3.5 h on 16 vCPUs (Intel Xeon).", "Together these used 192 vCPU-hours."]}}